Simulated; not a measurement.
{"formula": "Cu2FeSnS4", "space_group": "P-42m", "property": "infrared spectrum", "method": {"name": "r²SCAN+U (U = 2.5 eV on Fe), from the harmonic vibrations at Γ and the Born charges, with those charges from Berry phases, and with the electronic permittivity in PBEsol+U (U = 3.5 eV on Fe)", "program": "dft", "known_error": "In our tests of r²SCAN on 200 measured infrared and Raman lines of 41 crystals, half of the frequencies were within 1.6% and nine in ten within 7%, soft ones worst, but no intensity was compared with a measurement; none of those tests was on a magnet or was in r²SCAN+U."}, "notes": ["By symmetry, the optical modes are 2A1 + B1, seen in Raman spectra alone; 4B2 + 6E, seen in both Raman and infrared spectra; and 2A2, seen in neither.", "Only a few kinds of bond are examined in naming a mode's motion, so it may also stretch others.", "The lines are at their harmonic, transverse frequencies. Stability away from Γ wasn't calculated. Intensities are areas, averaged over directions and for a mole of the formula as it's written. A relative one has the largest as 100, and is null where symmetry forbids the line. Brackets give the direction of the field that is absorbed. Only the main shares of the kinetic energy are given.", "HSE06, or a U, can also open a gap in a crystal that is really a metal, and an insulator's response then doesn't apply to it.", "The remaining notes are on the crystal's structure and ground state.", "r²SCAN can give a metal moments that are too large, or that the real one lacks, and can choose the wrong order."], "caution": "Some of these results are doubtful; see the notes after them.", "values": {"infrared_active_lines": 10, "strongest_line_cm-1": 329, "its_intensity_km_per_mol": 661, "total_intensity_km_per_mol": 1564, "highest_polar_longitudinal_frequency_cm-1": 344, "lines": [{"frequency_cm-1": 70, "symmetry": "A2", "relative_intensity": null, "raman_active": false, "kinetic_energy": "Cu 87%"}, {"frequency_cm-1": 76, "symmetry": "B2 (∥ c)", "relative_intensity": 0, "raman_active": true, "kinetic_energy": "Fe 39%, Sn 39%, S 21%"}, {"frequency_cm-1": 80, "symmetry": "E (⊥ c)", "relative_intensity": 0, "raman_active": true, "kinetic_energy": "Cu 49%, Sn 29%, S 16%"}, {"frequency_cm-1": 92, "symmetry": "E (⊥ c)", "relative_intensity": 0, "raman_active": true, "kinetic_energy": "Cu 58%, Fe 21%, S 16%"}, {"frequency_cm-1": 148, "symmetry": "B2 (∥ c)", "relative_intensity": 0, "raman_active": true, "kinetic_energy": "Cu 69%", "motion": "stretches Cu–S"}, {"frequency_cm-1": 171, "symmetry": "E (⊥ c)", "relative_intensity": 0, "raman_active": true, "kinetic_energy": "Cu 41%, Fe 30%, Sn 18%"}, {"frequency_cm-1": 242, "symmetry": "E (⊥ c)", "relative_intensity": 54, "raman_active": true, "kinetic_energy": "S 73%, Cu 21%", "motion": "stretches Cu–S"}, {"frequency_cm-1": 269, "symmetry": "A2", "relative_intensity": null, "raman_active": false, "kinetic_energy": "S 87%", "motion": "stretches Cu–S"}, {"frequency_cm-1": 291, "symmetry": "B1", "relative_intensity": null, "raman_active": true, "kinetic_energy": "S 100%", "motion": "stretches Cu–S"}, {"frequency_cm-1": 298, "symmetry": "B2 (∥ c)", "relative_intensity": 45, "raman_active": true, "kinetic_energy": "S 59%, Fe 34%", "motion": "stretches Fe–S"}, {"frequency_cm-1": 301, "symmetry": "E (⊥ c)", "relative_intensity": 15, "raman_active": true, "kinetic_energy": "S 75%, Fe 22%", "motion": "stretches Fe–S"}, {"frequency_cm-1": 305, "symmetry": "A1", "relative_intensity": null, "raman_active": true, "kinetic_energy": "S 100%", "motion": "stretches Fe–S"}, {"frequency_cm-1": 323, "symmetry": "A1", "relative_intensity": null, "raman_active": true, "kinetic_energy": "S 100%"}, {"frequency_cm-1": 325, "symmetry": "B2 (∥ c)", "relative_intensity": 20, "raman_active": true, "kinetic_energy": "S 81%, Sn 17%"}, {"frequency_cm-1": 329, "symmetry": "E (⊥ c)", "relative_intensity": 100, "raman_active": true, "kinetic_energy": "S 80%, Sn 19%"}]}, "structure": {"cell": {"a": 5.442, "c": 5.313}, "sites": [["Cu", "2e", 0.5, 0, 0], ["Fe", "1b", 0.5, 0.5, 0.5], ["Sn", "1c", 0, 0, 0.5], ["S", "4n", 0.2613, 0.2613, 0.2358]], "relaxed_in": "r²SCAN", "starting_structure": "a calculated one from the Materials Project"}, "ground_state": {"method": "r²SCAN", "program": "dft", "energy_above_hull_meV_per_atom": 19, "magnetic_order": "antiferromagnetic"}, "notes_on_the_results": {"notes": ["In r²SCAN the gap is under 0.3 eV, so the crystal was relaxed again in r²SCAN+U, with a U of 2.5 eV on Fe. These results are for that crystal, and the structure that is given is the one from which it began. The new cell is 1.5% larger, and its gap on the k-mesh is 0.45 eV. HSE06 gave no electronic permittivity. The response to a field didn't converge with the k-points of our usual mesh, and no finer one was run. So PBEsol stood in for HSE06, with a U of 3.5 eV on Fe. In our tests PBEsol+U's value was 8 to 34% above HSE06's in seven magnets, and 81% in one with a narrow gap, so it doesn't compare well with another crystal's in HSE06.", "The Born charges, as means over directions and each element's atoms, are 0.74 for Cu, 1.82 for Fe, 3.17 for Sn and −1.62 for S. A line's dipole needn't follow from the mean Born charges, since their principal values run from −2.43 to −1.02 for S.", "The crystal has no gap in r²SCAN, and a separate run found one of 1.03 eV in HSE06. That gap is without spin–orbit coupling, which could narrow or close it.", "The remaining notes are on the crystal's structure and ground state.", "The ground state's bands, in r²SCAN, touch or overlap only slightly, and that functional can close a real gap."]}, "run_times": {"this_property": ["r²SCAN+U single point, 5 runs (16 atoms, spin-polarised): from 15 s (16 k-points, light settings) to 63 s (128 k-points) on 4 vCPUs (AMD EPYC), summing to 2.6 min.", "r²SCAN+U single point (16 atoms, 175 k-points, spin-polarised): 22 s on 16 vCPUs (AMD EPYC).", "r²SCAN+U search for the lowest filling of the orbitals, 2 runs (16 atoms, 8 k-points, spin-polarised, light settings): 13 to 37 s each on 4 vCPUs (AMD EPYC).", "r²SCAN+U relaxation (16 atoms, 54 k-points, spin-polarised, 5 steps): 27 s on 16 vCPUs (AMD EPYC).", "r²SCAN+U single point with band energies, 2 runs (16 atoms, 175 k-points, spin-polarised): 20 s (bands at 6 k-points) and 44 s (bands at 67 k-points) on 16 vCPUs (AMD EPYC).", "r²SCAN+U finite-difference Γ-point phonons with their ground state (16 atoms, 175 k-points, spin-polarised): 25 min on 16 vCPUs (AMD EPYC).", "r²SCAN+U single point with Berry-phase polarisation, 11 runs (16 atoms, 175 k-points, spin-polarised): 76 s to 5.3 min each on 16 vCPUs (AMD EPYC), summing to 40 min.", "HSE06 single point (16 atoms, 24 k-points, spin-polarised): 3.8 min on 16 vCPUs (AMD EPYC).", "HSE06 DFPT permittivity and Born charges with their ground state (16 atoms, 24 k-points, spin-polarised): 40 min on 32 vCPUs (AMD EPYC).", "PBEsol+U single point, 5 runs (16 atoms, spin-polarised): from 14 s (16 k-points, light settings) to 59 s (175 k-points) on 4 vCPUs (AMD EPYC), summing to 2.3 min.", "PBEsol+U search for the lowest filling of the orbitals, 2 runs (16 atoms, 8 k-points, spin-polarised, light settings): 9 to 26 s each on 4 vCPUs (AMD EPYC).", "PBEsol+U single point with band energies (16 atoms, 175 k-points, bands at 67 k-points, spin-polarised): 34 s on 16 vCPUs (AMD EPYC).", "PBEsol+U single point with band energies (16 atoms, 175 k-points, bands at 6 k-points, spin-polarised): 60 s on 4 vCPUs (AMD EPYC).", "PBEsol+U DFPT permittivity and Born charges with their ground state (16 atoms, 175 k-points, 1,400-point k-mesh for the field's response in a reduced basis, spin-polarised): 6.2 min on 32 vCPUs (AMD EPYC).", "Together these used 44 vCPU-hours."]}}